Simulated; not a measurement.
{"formula": "Ba7B4S13", "space_group": "C2/c", "property": "surface energy and band edges", "of": {"face": "(0 0 1)", "termination": "half a plane of S, with S at 0.13 Å beneath it as cut"}, "method": {"name": "r²SCAN+rVV10 on a slab, with HSE06 for the band edges that are marked so", "program": "dft", "known_error": "In our tests on ten faces, ionisation energies were on average 0.4 eV off in HSE06 and 0.8 in r²SCAN, and up to 1.1 and 1.7 too low (MgO), and seven faces' affinities 0.3 and 0.4 eV off on average, and up to 0.9 and 1.2; the surface energy is untested."}, "notes": ["The band edges are the crystal's own, and leave out the face's states in the gap.", "The cut leaves half of one plane on each side, and a face that ends in a whole plane can have very different values.", "The cut breaks 14.8 Ba–S (3.13 to 3.39 Å) bonds per nm², for the two new faces together.", "The slab is bare and stoichiometric. A learned potential (PET-OMat) chose its cut and starting positions, from which r²SCAN+rVV10 relaxed it, with its middle held. A reconstruction may have been missed.", "The remaining notes are on the crystal's structure and ground state.", "The gap in r²SCAN+rVV10 is typically 20 to 30% too narrow, by our tests."], "values": {"surface_energy_J_per_m2": 0.55, "ionisation_energy_eV": 5.49, "electron_affinity_eV": 2.77, "ionisation_energy_hse06_eV": 5.89, "electron_affinity_hse06_eV": 2.5, "gap_at_face_eV": 2.29, "filled_surface_states_above_valence_top_eV": 0.43, "tensile_surface_stress_averaged_over_directions_N_per_m": 0.2, "outer_atoms_move_out_from_slab_middle_A": {"S": -0.11}}, "structure": {"cell": {"a": 10.143, "b": 23.911, "c": 10.147, "beta": 90.16}, "sites": [["Ba", "4e", 0, 0.0021, 0.25], ["Ba", "4e", 0, 0.5095, 0.25], ["Ba", "4e", 0, 0.832, 0.25], ["Ba", "8f", 0.1058, 0.3278, 0.0304], ["Ba", "8f", 0.2201, 0.1749, 0.356], ["B", "8f", 0.0992, 0.1167, 0.0676], ["B", "8f", 0.1801, 0.3881, 0.3498], ["S", "4e", 0, 0.7044, 0.25], ["S", "8f", 0.0448, 0.0818, 0.4986], ["S", "8f", 0.0979, 0.1941, 0.0614], ["S", "8f", 0.101, 0.4245, 0.4854], ["S", "8f", 0.1874, 0.3104, 0.347], ["S", "8f", 0.2345, 0.08, 0.1472], ["S", "8f", 0.2426, 0.4234, 0.2053]], "relaxed_in": "r²SCAN+rVV10", "starting_structure": "a measured one from the Crystallography Open Database", "slab": {"atoms": 144, "thickness_A": 30.4, "surface_cell": {"a": 10.14, "b": 12.99, "gamma": 67.0}}}, "ground_state": {"method": "r²SCAN+rVV10", "program": "dft", "energy_above_hull_meV_per_atom": 0, "magnetic_order": "none"}, "run_times": {"this_property": ["The learned potential PET-OMat, first guess at the structure, which DFT may not use (48 atoms): 19 s on 4 vCPUs (AMD EPYC).", "The learned potential PET-OMat, screening and relaxations of candidate slabs, 4 runs: from 2.2 min (at most 128 atoms, 1 face) to 9.5 min (at most 128 atoms, 10 faces) on 16 vCPUs (AMD EPYC), summing to 21 min.", "r²SCAN+rVV10 relaxation in a fixed cell, 8 runs (4 k-points, cell with vacuum): from 27 s (48 atoms, 5 steps) to 3.4 min (144 atoms, 6 steps) on 16 vCPUs (AMD EPYC), summing to 13 min.", "r²SCAN+rVV10 single point, 14 runs: from 11 s (48 atoms, 12 k-points) to 1.8 min (144 atoms, 4 k-points, cell with vacuum) on 16 vCPUs (AMD EPYC), summing to 10 min.", "r²SCAN+rVV10 single point with band energies, 6 runs: from 10 s (48 atoms, 6 k-points, bands at 1 k-point) to 4.3 min (144 atoms, 4 k-points, bands at 14 k-points, cell with vacuum) on 16 vCPUs (AMD EPYC), summing to 14 min.", "HSE06 single point with band energies (48 atoms, 6 k-points, bands at 2 k-points): 35 s on 32 vCPUs (AMD EPYC).", "HSE06 single point, 3 runs (cell with vacuum): from 78 s (48 atoms, 4 k-points) to 2.5 min (96 atoms, 2 k-points) on 16 vCPUs (AMD EPYC), summing to 6.2 min.", "Together these used 17 vCPU-hours.", "These runs were for 4 cuts of its faces together."]}}